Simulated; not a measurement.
{"formula": "CuV2Te2O10", "space_group": "P-1", "property": "electric field gradients and quadrupole couplings", "method": {"name": "r²SCAN+U (U = 3 eV on Cu and 1 eV on V)", "program": "dft", "known_error": "In our tests on 74 crystals, none a known magnet or with a U, 83 quadrupole couplings lay typically 10% from the measured ones, but small ones can be far off, and in four salts with nearly degenerate d orbitals Fe's Mössbauer splittings were mostly 1.6 to 3 times too large."}, "notes": ["The gradients are for atoms at rest. Vzz is the tensor's principal value of largest size. A coupling is the size of eQVzz/h, for the isotope's tabulated quadrupole moment Q (Stone, IAEA, INDC(NDS)-0833, 2021). A site's number counts its element's sites in the structure's order.", "Spin–orbit coupling is left out, which can move the gradients at and beside Te. In our tests it moved some heavy elements' by next to nothing, and Bi's in Bi₂Se₃ by over half.", "The gradients are those of the magnetic state, whose order, uneven filling of the orbitals or slight distortion can give a site a gradient or an asymmetry that the structure's symmetry forbids. Where it makes a site's atoms differ, the largest is given. An NQR line leaves out the hyperfine field of that order, which would split it.", "The remaining notes are on the crystal's structure and ground state.", "In our tests on ten oxides and oxychlorides of divalent Cu, the gap in r²SCAN with a U missed measured ones by 0.4 eV on average, and was from 1.0 too narrow to 0.4 too wide.", "r²SCAN+U can choose the wrong magnetic order, or give one to a crystal that really has none."], "caution": "Some of these results are doubtful; see the notes after them.", "values": {"sites": {"Cu": {"Vzz_1e21_V_per_m2": 17.5, "asymmetry": 1.0, "isotope": "63Cu", "quadrupole_coupling_size_MHz": 92.8, "highest_NQR_line_MHz": 53.6}, "V": {"Vzz_1e21_V_per_m2": -4.5, "asymmetry": 0.44, "isotope": "51V", "quadrupole_coupling_size_MHz": 5.66, "highest_NQR_line_MHz": 1.19}, "Te": {"Vzz_1e21_V_per_m2": -47.5, "asymmetry": 0.24}, "O1": {"Vzz_1e21_V_per_m2": 4.18, "asymmetry": 0.41, "isotope": "17O", "quadrupole_coupling_size_MHz": 2.59, "highest_NQR_line_MHz": 0.752}, "O2": {"Vzz_1e21_V_per_m2": 10.8, "asymmetry": 0.31, "isotope": "17O", "quadrupole_coupling_size_MHz": 6.68, "highest_NQR_line_MHz": 1.97}, "O3": {"Vzz_1e21_V_per_m2": 9.8, "asymmetry": 0.98, "isotope": "17O", "quadrupole_coupling_size_MHz": 6.07, "highest_NQR_line_MHz": 1.61}, "O4": {"Vzz_1e21_V_per_m2": -1.95, "asymmetry": 0.81, "isotope": "17O", "quadrupole_coupling_size_MHz": 1.21, "highest_NQR_line_MHz": 0.33}, "O5": {"Vzz_1e21_V_per_m2": 8.78, "asymmetry": 0.91, "isotope": "17O", "quadrupole_coupling_size_MHz": 5.44, "highest_NQR_line_MHz": 1.46}}}, "structure": {"cell": {"a": 4.848, "b": 6.41, "c": 6.406, "alpha": 85.56, "beta": 71.43, "gamma": 71.41}, "sites": [["Cu", "1a", 0, 0, 0], ["V", "2i", 0.3583, 0.3686, 0.882], ["Te", "2i", 0.2822, 0.216, 0.4084], ["O", "2i", 0.0435, 0.2856, 0.0248], ["O", "2i", 0.2778, 0.4145, 0.6169], ["O", "2i", 0.2964, 0.9563, 0.6678], ["O", "2i", 0.3555, 0.8592, 0.1743], ["O", "2i", 0.4054, 0.4203, 0.1728]], "relaxed_in": "r²SCAN+U (U = 3 eV on Cu and 1 eV on V)", "starting_structure": "a calculated one from the Open Quantum Materials Database"}, "ground_state": {"method": "r²SCAN+U", "program": "dft", "energy_above_hull_meV_per_atom": 0, "magnetic_order": "antiferromagnetic"}, "notes_on_the_results": {"notes": ["By Löwdin's projections, Cu's d orbitals hold 9.21 electrons, and dxy + dx²−y² − (dxz + dyz)/2 − dz² is +0.61, with z along the axis of Vzz. These counts move charge from anions to cations, so they compare only between sites with like neighbours, and to about 0.03 electron. A positive imbalance makes Vzz more positive, but uneven p orbitals, which aren't counted, often outweigh it.", "Where the asymmetry is near 1, Vzz's sign and axis say little.", "The remaining notes are on the crystal's structure and ground state.", "The electrons with a U may settle in several states, and this is the lowest that a search found in this cell."]}, "run_times": {"this_property": ["r²SCAN+U single point with electric field gradients (30 atoms, 120 k-points, spin-polarised): 46 s on 16 vCPUs (AMD EPYC).", "r²SCAN+U single point (30 atoms, 120 k-points, spin-polarised): 57 s on 16 vCPUs (AMD EPYC).", "Together these used 27 vCPU-minutes."]}}